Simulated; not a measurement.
{"formula": "Bi2CoPdO6", "space_group": "P2_1/c", "property": "magnetic ordering temperature, exchange couplings and magnons", "method": {"name": "r²SCAN+U (U = 2.3 eV on Co) fit to collinear orders' energies, with a classical Monte Carlo", "program": "The DFT code and UppASD 6.0.2", "known_error": "On oxides and fluorides with a U it was mostly too low, and came within a quarter of the measured ordering temperature for 7 of 9 in our first test but only 1 of 11 in a second, where it gave 0.1 to 2 times the measured one, and it was far too high for a ferromagnetic iodide."}, "notes": ["The couplings are from the energies of collinear orders, with the relaxed crystal held. 17 runs were made, in cells of up to 40 atoms. The k-meshes have 18 to 36 points.", "The magnons are from linear spin-wave theory without anisotropy.", "The Curie–Weiss temperature is much rougher than an ordering temperature, and can have the wrong sign where couplings compete.", "A coupling's neighbours are the number of such pairs that an atom of its first site has, on average.", "With the same couplings, quantum spins S would have mean-field and Curie–Weiss temperatures (S + 1)/S times as large as these classical ones.", "With a U the couplings and magnons may still be too strong. Classical spins order too low, which can hide that in the temperature.", "The values leave out spin–orbit coupling.", "The remaining notes are on the crystal's structure and ground state.", "In our tests on oxides, the gap in r²SCAN with a U missed measured ones by 0.5 eV on average, and was about as often too wide as too narrow.", "r²SCAN+U can choose the wrong magnetic order, or give one to a crystal that really has none."], "values": {"neel_temperature_K": 21, "mean_field_temperature_K": 26, "curie_weiss_temperature_K": -14, "model_keeps_the_order": true, "magnon_bandwidth_meV": 5.7, "fastest_magnon_speed_km_per_s": 2.7, "slowest_magnon_speed_km_per_s": 1.6, "mean_spins_with_what_they_induce_μB": {"Co": 3.0}, "chief_couplings": [{"pair": "Co–Co", "distance_Å": 5.44, "neighbours": 2, "spins": "opposed", "J_meV": -0.87}, {"pair": "Co–Co", "distance_Å": 5.55, "neighbours": 4, "spins": "parallel", "J_meV": 0.42}, {"pair": "Co–Co", "distance_Å": 5.6, "neighbours": 4, "spins": "opposed", "J_meV": -0.21}, {"pair": "Co–Co", "distance_Å": 5.8, "neighbours": 2, "spins": "parallel", "J_meV": -0.08}, {"pair": "Co–Co", "distance_Å": 7.81, "neighbours": 2, "spins": "opposed", "J_meV": -0.11}, {"pair": "Co–Co", "distance_Å": 7.95, "neighbours": 2, "spins": "opposed", "J_meV": -1.17}]}, "structure": {"cell": {"a": 5.441, "b": 5.799, "c": 9.459, "beta": 124.33}, "sites": [["Bi", "4e", 0.2459, 0.0618, 0.7363], ["Co", "2a", 0, 0, 0], ["Pd", "2d", 0.5, 0, 0.5], ["O", "4e", 0.1525, 0.0376, 0.2542], ["O", "4e", 0.2121, 0.6798, 0.0301], ["O", "4e", 0.3612, 0.2137, 0.0606]], "relaxed_in": "r²SCAN+U (U = 2.3 eV on Co)", "starting_structure": "a calculated one from the Open Quantum Materials Database"}, "ground_state": {"method": "r²SCAN+U", "program": "dft", "energy_above_hull_meV_per_atom": 53, "magnetic_order": "antiferromagnetic"}, "notes_on_the_results": {"notes": ["They are fitted to E = −Σ J e·e over pairs of unit vectors, so a positive J favours parallel spins. There are 6 couplings, out to 8.0 Å, which take in those of longer bonds. The fit misses the energies by 0.04 meV per spin, where those energies span 6.0 meV per spin.", "All of one atom's couplings add up to: Co +6.67 meV. In such a sum each counts as positive where it favours this order. In the model, parallel spins lie 5.1 meV per spin above this order, with the structure held.", "In the model this order is stable against every small turn, so no spiral, canting or other order lies lower."]}, "run_times": {"this_property": ["r²SCAN+U single point, 16 runs (spin-polarised): from 17 s (20 atoms, 36 k-points) to 64 s (40 atoms, 3×3×3 k-mesh) on 16 vCPUs (AMD EPYC), summing to 8.0 min.", "r²SCAN+U single point (20 atoms, 36 k-points, spin-polarised): 23 s on 4 vCPUs (AMD EPYC).", "UppASD, classical Heisenberg Monte Carlo temperature scan with the model's ground state and spin waves (4 spins and 32 couplings per cell, supercells of some thousands of spins): 26 s on 16 vCPUs (AMD EPYC).", "Together these used 2.3 vCPU-hours."]}}